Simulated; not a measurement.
{"formula": "Sn2TeS3", "space_group": "C2/m", "property": "point defect", "of": {"defect": "interstitial H"}, "method": {"name": "DD-RSH-CAM supercell at one k-point, with the atoms held where r²SCAN+rVV10 left them after a search in PBEsol, and corrected for its size", "program": "VASP 6.6.1, with our DFT code for the band gap and the permittivities, and pydefect 0.10.1 for the correction", "known_error": "Hydrogen's levels were 0.13 eV from measured ones on average in eight semiconductors."}, "notes": ["Charges from +1 to −1 were calculated, in a supercell of 48 atoms whose images lie 11.8 Å apart. There, at one mean-value k-point, away from Γ, VASP relaxed twelve defect structures with PBEsol, and then, with r²SCAN+rVV10, the best at each charge that the defect held. A relaxation stops, often at its first step in the second functional, once it is predicted to gain under 4 meV more in the first or 8 meV in the second, and that gain is counted. One that runs out of steps may have up to 50 meV left. The size correction (after Kumagai and Oba) uses a static permittivity of 8 to 20 by axis.", "VASP then ran DD-RSH-CAM on three of the defect's structures and on the perfect cell, with the atoms held. Those are the states that were stable in r²SCAN or might become so, and the hybrid hasn't tested any other charge. The valence-band top is the perfect cell's highest level, moved by r²SCAN's step from its k-point to the true top, and the gap of 1.2 eV is DD-RSH-CAM's by our DFT code. These values leave out spin–orbit coupling, which hardly changes the ground state's gap. DD-RSH-CAM's share of exact exchange falls from 100% at short range to 11% at long range, which is the inverse of the crystal's electronic permittivity, and is half way between at 0.4 Å.", "Only its likeliest places were calculated, so a lower one may have been missed. Only the nearest neighbours are listed, so longer bonds may be left out.", "A shallow level's depth isn't the hybrid's own, since the model takes its mass and permittivity from the study in r²SCAN.", "The remaining notes are on the crystal's structure and ground state.", "Without spin–orbit coupling, a narrow gap in r²SCAN+rVV10 of a compound of Sb, Te, Hg or Tl can be too wide as well as too narrow."], "caution": "Some of these results are doubtful; see the notes after them.", "values": {"host_band_gap_eV": 1.23, "stable_charges": [1, 0], "transition_levels": [{"charges": "+1/0", "above_valence_band_eV": 1.2, "below_conduction_band_eV": 0.03, "kind": "shallow donor"}]}, "structure": {"cell": {"a": 12.514, "b": 7.539, "c": 9.026, "beta": 133.59}, "sites": [["Sn", "4g", 0, 0.2456, 0], ["Sn", "4i", 0.2509, 0, 0.4963], ["Te", "4i", 0.4339, 0, 0.1658], ["S", "4i", 0.0287, 0, 0.8306], ["S", "8j", 0.2196, 0.2469, 0.6673]], "relaxed_in": "r²SCAN+rVV10", "starting_structure": "a calculated one from the Open Quantum Materials Database"}, "ground_state": {"method": "r²SCAN+rVV10", "program": "our DFT code", "energy_above_hull_meV_per_atom": 40, "magnetic_order": "none"}, "notes_on_the_results": {"notes": ["As the Fermi level rises through the gap, the defect's charge goes from +1 to 0. (+1/0) is shallow: no deeper state of its electron was found, and a hydrogen-like model with a calculated band mass of 0.44 free-electron masses binds it by roughly 0.028 eV. No negative state was found to be stable in the gap (though the crossing (+1/−1) lies only 0.15 eV inside the conduction band).", "Counting from the valence-band top, the study from r²SCAN+rVV10's energies, in HSE06's gap of 1.1 eV, has (+1/0) shallow, about 0.028 eV from the conduction-band bottom by a hydrogen-like model.", "At a charge of +1, it has 1 S at 1.37 Å.", "In DD-RSH-CAM some of the charge is in a band at a charge of 0, so that state is left out.", "These further numbers aren't settled. A state at a charge of 0 isn't counted, since some of the charge is in a band. If it is counted, then by DD-RSH-CAM's own states, at +1, 0 and −1, (+1/0) lies 0.25 eV below the conduction-band bottom. The energy of so spread an electron depends on the cell. At its one k-point, the perfect crystal's lowest empty level lies 0.04 eV above the conduction-band bottom, and the electron gains up to 0.20 eV by exchange with itself.", "The remaining notes are on the crystal's structure and ground state.", "The crystal's relaxation moved far from the starting structure.", "The crystal's relaxation began in space group P-1 with 12 atoms in the primitive cell, and ended within 0.03 Å of the higher symmetry of space group C2/m."]}, "run_times": {"this_property": ["Our DFT code, r²SCAN DFPT permittivity and Born charges with their ground state (12 atoms, 80 k-points, further k-points of its own for the field's response): 50 s on 16 vCPUs (AMD EPYC).", "Our DFT code, RPA@r²SCAN dielectric matrix at one q-point with its ground state (12 atoms, 2 k-points, 1,286 empty bands, 150 eV screening cutoff): 14 s on 16 vCPUs (AMD EPYC).", "Our DFT code, DD-RSH-CAM single point (12 atoms, 4×4×4 k-mesh): 1.9 min on 32 vCPUs (Intel Xeon).", "Our DFT code, DD-RSH-CAM's screened stand-in single point with band energies (12 atoms, 4×4×4 k-mesh, bands at 4 k-points): 5.3 min on 32 vCPUs (Intel Xeon).", "Our DFT code, r²SCAN single point (12 atoms, 36 k-points): 10 s on 4 vCPUs (AMD EPYC).", "Our DFT code, r²SCAN single point (12 atoms, 5×5×5 k-mesh): 8 s on 16 vCPUs (AMD EPYC).", "Our DFT code, r²SCAN single point with band energies, 2 runs (12 atoms, 80 k-points): 12 s (bands at 53 k-points) and 18 s (bands at 247 k-points) on 16 vCPUs (AMD EPYC).", "Our DFT code, r²SCAN single point with band energies (12 atoms, 4×4×4 k-mesh, bands at 4 k-points): 14 s on 4 vCPUs (AMD EPYC).", "Our DFT code, HSE06 single point with band energies (12 atoms, 4×4×4 k-mesh, bands at 4 k-points): 2.6 min on 32 vCPUs (Intel Xeon).", "Our DFT code, r²SCAN DFPT Γ-point phonons, permittivity and Born charges with their ground state (12 atoms, 80 k-points, further k-points of its own for the field's response): 73 s on 16 vCPUs (AMD EPYC).", "pydefect, finite-size charge corrections, 14 runs: 2 s each on 4 vCPUs, summing to 28 s.", "Its runs, timed or not, include those on the perfect crystal, and the semilocal search for the defect's structures."]}}